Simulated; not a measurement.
{"formula": "BaZnAs2", "space_group": "I4/mmm", "property": "plasma frequency and Fermi velocity", "method": {"name": "r²SCAN+rVV10", "program": "The DFT code and BoltzTraP2 26.3.1", "known_error": "In our tests on 28 metals, its plasma frequencies missed the measured ones by 13% in the median and were mostly too high, most of all in the magnets Fe and FeSn, at 1.7 and 2.6 times the measured."}, "notes": ["BoltzTraP2 interpolated the bands from 15031 irreducible k-points. The sums over the Fermi surface are at 300 K, without spin–orbit coupling. The plasma frequency is Drude's, unscreened. All electrons are taken to have one mean free path λ, which isn't calculated. Correlations that make electrons heavier are left out."], "caution": "Some of these results are doubtful; see the notes after them.", "values": {"plasma_frequency_eV": 3.65, "rms_fermi_velocity_1e5_m_per_s": 9.87, "resistivity_times_mean_free_path_1e-16_ohm_m2": 46.8, "lowest_plasma_frequency_eV": 0.24, "highest_plasma_frequency_eV": 4.46, "resistivity_times_mean_free_path_along_best_axis_1e-16_ohm_m2": 31.5, "resistivity_times_mean_free_path_along_worst_axis_1e-16_ohm_m2": null}, "structure": {"cell": {"a": 4.097, "c": 23.391}, "sites": [["Ba", "4e", 0, 0, 0.1125], ["Zn", "4d", 0, 0.5, 0.25], ["As", "4c", 0, 0.5, 0], ["As", "4e", 0, 0, 0.3147]], "relaxed_in": "r²SCAN+rVV10", "starting_structure": "a calculated one from the Alexandria database"}, "ground_state": {"method": "r²SCAN+rVV10", "program": "dft", "energy_above_hull_meV_per_atom": 59, "magnetic_order": "none"}, "notes_on_the_results": {"notes": ["The plasma frequency is 4.46 eV in the ab plane and 0.24 along c, with a root mean square of 3.65. On their own k-mesh, these sums have 0.13 states per eV and atom at the Fermi level.", "The resistivity times λ is 31.5 × 10⁻¹⁶ Ω m² in the ab plane and 1300 along c, with a harmonic mean of 46.8. A product of over 999 isn't given as a value, since it is only rough, and the k-mesh's noise can make it far too low.", "These figures aren't quite converged: between the two densest k-meshes that were used, the lowest, the middle and the highest plasma frequency differ by 0.05, 0.23 and 0.23 eV, and their root mean square by 5%.", "The remaining notes are on the crystal's structure and ground state.", "The ground state's bands, in r²SCAN+rVV10, touch or overlap only slightly, and that functional can close a real gap."]}, "run_times": {"this_property": ["r²SCAN+rVV10 single point with band energies (8 atoms, 256 k-points, bands at 51 k-points): 22 s on 4 vCPUs (AMD EPYC).", "r²SCAN+rVV10 single point with band energies, 18 runs (8 atoms, 256 k-points): from 10 s (bands at 106 k-points) to 97 s (bands at 2,505 k-points) on 16 vCPUs (AMD EPYC), summing to 10 min.", "BoltzTraP2, band interpolation and Boltzmann transport, 5 runs (8 atoms, 4 bands): from 6 s (51 irreducible k-points) to 31 s (1,872 irreducible k-points) on 4 vCPUs (AMD EPYC), summing to 63 s.", "BoltzTraP2, band interpolation and Boltzmann transport, 2 runs (8 atoms, 4 bands): 2.4 min (5,225 irreducible k-points) and 24 min (15,031 irreducible k-points) on 32 vCPUs.", "Together these used 17 vCPU-hours."]}}